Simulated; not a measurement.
{"formula": "YAgSeS", "space_group": "R-3m", "property": "effective masses", "method": {"name": "r²SCAN without spin–orbit coupling or phonons, as the bare bands' conductivity masses, averaged over each edge's carriers at 300 K", "program": "The DFT code and BoltzTraP2 26.3.1", "known_error": "In our tests against HSE06 with spin–orbit coupling, r²SCAN's mean masses were 8% off for the electrons of 12 semiconductors and 13% off for the holes of nine, which were mostly too light."}, "notes": ["A carrier's mass is the harmonic mean over directions.", "The distance to the next band is the least at one k-point, among the states within 0.1 eV of the edge.", "Coordinates of k are in the reciprocal axes of the conventional cell.", "The remaining notes are on the crystal's structure and ground state.", "r²SCAN puts Cu's and Ag's filled d levels too high, so such a compound's gap is typically 0.6 to 1.1 eV too narrow, and can close."], "values": {"electron_mass_mₑ": 0.4, "electron_masses_by_direction_mₑ": {"in the ab plane": 0.4, "along c": 0.38}, "electron_density_of_states_mass_mₑ": 0.37, "effective_density_of_conduction_states_at_300_K_per_cm3": 5.6e+18, "conduction_bottom_at": "Γ", "distance_to_the_next_conduction_band_eV": 0.8, "hole_mass_mₑ": 1.3, "hole_masses_by_direction_mₑ": {"in the ab plane": 1.1, "along c": 2.0}, "hole_density_of_states_mass_mₑ": 4.0, "effective_density_of_valence_states_at_300_K_per_cm3": 2e+20, "valence_top_at": "near k = (0.09, 0.03, 0.22)", "distance_to_the_next_valence_band_eV": 0.01}, "structure": {"cell": {"a": 4.402, "c": 33.38}, "sites": [["Ag", "6c", 0, 0, 0.1903], ["Y", "6c", 0, 0, 0.3881], ["Se", "6c", 0, 0, 0.1086], ["S", "6c", 0, 0, 0.3029]], "relaxed_in": "r²SCAN", "starting_structure": "a calculated one from the Alexandria database"}, "ground_state": {"method": "r²SCAN", "program": "dft", "energy_above_hull_meV_per_atom": 58, "magnetic_order": "none"}, "run_times": {"this_property": ["r²SCAN single point with band energies, 3 runs (8 atoms, 50 k-points): from 5 s (bands at 1 k-point) to 10 s (bands at 48 k-points) on 4 vCPUs (Intel Xeon), summing to 22 s.", "r²SCAN single point with band energies, 4 runs (8 atoms, 50 k-points): from 8 s (bands at 170 k-points) to 11 s (bands at 320 k-points) on 16 vCPUs (Intel Xeon), summing to 38 s.", "BoltzTraP2, band interpolation and Boltzmann transport (8 atoms, 6 bands, 465 irreducible k-points): 25 s on 4 vCPUs (AMD EPYC).", "Together these used 13 vCPU-minutes."]}}